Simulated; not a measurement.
{"formula": "CsTl2BiBr6", "space_group": "R3", "property": "Bader charges", "method": {"name": "r²SCAN+rVV10, with Bader's analysis of the density", "program": "our DFT code", "known_error": "In our tests on over 100 crystals, our DFT code's and VASP's mean charges of an element differed by 0.01 e in the median, and by about 0.3 e at most, in perchlorates, where our DFT code's match a calculation with all the electrons."}, "notes": ["A Bader charge is not an oxidation state: in a salt it's usually smaller, and in an alloy it also counts how the atoms share the space.", "Our own script averages the atoms' charges, and gives any maximum of the density on a bond between two like atoms of a non-metal or metalloid to those atoms.", "The values leave out spin–orbit coupling.", "The remaining notes are on the crystal's structure and ground state.", "Without spin–orbit coupling, the gap in r²SCAN+rVV10 of a compound of Pb, Bi or Po can be far wider than the real one, as it is in PbTe and Bi₂Te₃.", "With spin–orbit coupling a gap in r²SCAN+rVV10 is usually too narrow, so it needn't be nearer the real one than the gap without."], "caution": "The crystal's structure or ground state is in some doubt; see the notes after the results.", "values": {"mean_charges_e": {"Cs": 0.86, "Tl": 0.69, "Bi": 1.54, "Br": -0.63}, "mean_basin_volumes_Å3": {"Cs": 39.4, "Tl": 33.9, "Bi": 22.3, "Br": 42.0}}, "structure": {"cell": {"a": 8.312, "c": 20.273}, "sites": [["Cs", "3a", 0, 0, 0], ["Tl", "3a", 0, 0, 0.209], ["Tl", "3a", 0, 0, 0.737], ["Bi", "3a", 0, 0, 0.5269], ["Br", "9b", 0.0606, 0.3633, 0.1161], ["Br", "9b", 0.089, 0.7085, 0.2839]], "relaxed_in": "r²SCAN+rVV10", "starting_structure": "a calculated one from the Alexandria database"}, "ground_state": {"method": "r²SCAN+rVV10", "program": "our DFT code", "energy_above_hull_meV_per_atom": 74, "magnetic_order": "none"}, "notes_on_the_results": {"notes": ["The basins leave out 6% of the cell, where the density is under 0.001 electrons per bohr³.", "The remaining notes are on the crystal's structure and ground state.", "The crystal's relaxation moved far from the starting structure."]}, "run_times": {"this_property": ["Our DFT code, r²SCAN+rVV10 single point with Bader charges (10 atoms, 98 k-points): 36 s on 4 vCPUs (Intel Xeon)."]}}